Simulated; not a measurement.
{"formula": "Li2Ba2Cd", "space_group": "Immm", "property": "plasma frequency and Fermi velocity", "method": {"name": "r²SCAN", "program": "The DFT code and BoltzTraP2 26.3.1", "known_error": "In our tests on 28 metals, its plasma frequencies missed the measured ones by 13% in the median and were mostly too high, most of all in the magnets Fe and FeSn, at 1.7 and 2.6 times the measured."}, "notes": ["BoltzTraP2 interpolated the bands from 520 irreducible k-points. The sums over the Fermi surface are at 300 K, without spin–orbit coupling. The plasma frequency is Drude's, unscreened. All electrons are taken to have one mean free path λ, which isn't calculated. Correlations that make electrons heavier are left out.", "These are the figures of the magnetic order that is given, and can change much with that order.", "The remaining notes are on the crystal's structure and ground state.", "r²SCAN can give a metal moments that are too large, or that the real one lacks, and can choose the wrong order."], "values": {"plasma_frequency_eV": 2.42, "rms_fermi_velocity_1e5_m_per_s": 3.57, "resistivity_times_mean_free_path_1e-16_ohm_m2": 32.0, "lowest_plasma_frequency_eV": 2.13, "highest_plasma_frequency_eV": 2.72, "resistivity_times_mean_free_path_along_best_axis_1e-16_ohm_m2": 27.8, "resistivity_times_mean_free_path_along_worst_axis_1e-16_ohm_m2": 36.5, "spin_polarisation_of_current_percent": -47}, "structure": {"cell": {"a": 5.369, "b": 6.026, "c": 11.017}, "sites": [["Li", "4g", 0, 0.2341, 0], ["Ba", "4i", 0, 0, 0.3062], ["Cd", "2b", 0, 0.5, 0.5]], "relaxed_in": "r²SCAN", "starting_structure": "a calculated one from the Alexandria database"}, "ground_state": {"method": "r²SCAN", "program": "dft", "energy_above_hull_meV_per_atom": 21, "magnetic_order": "ferromagnetic"}, "notes_on_the_results": {"notes": ["The plasma frequency is 2.72 eV along a, 2.37 along b and 2.13 along c, with a root mean square of 2.42.", "The resistivity times λ is 27.8 × 10⁻¹⁶ Ω m² along a, 32.9 along b and 36.5 along c, with a harmonic mean of 32.0.", "The mean plasma frequency is 1.25 eV for the majority spin and 2.07 eV for the minority spin, which add in squares. In these sums the two spins have 0.19 and 0.44 states per eV and atom, with root-mean-square velocities of 3.38 and 3.66 × 10⁵ m/s. With one relaxation time, the current's spin polarisation is 47%, in favour of the minority spin."]}, "run_times": {"this_property": ["r²SCAN single point with band energies, 5 runs (5 atoms, 576 k-points, spin-polarised): from 22 s (bands at 77 k-points) to 30 s (bands at 520 k-points) on 16 vCPUs (Intel Xeon), summing to 2.1 min.", "BoltzTraP2, band interpolation and Boltzmann transport, 3 runs (5 atoms, 8 bands): from 4 s (520 irreducible k-points) to 5 s (195 irreducible k-points) on 4 vCPUs (Intel Xeon), summing to 14 s.", "Together these used 35 vCPU-minutes."]}}